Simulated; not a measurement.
{"formula": "NaCuTiS3", "space_group": "Pnma", "property": "electronic permittivity and Born charges", "method": {"name": "HSE06 perturbation theory, with the ions held, on the structure from r²SCAN", "program": "dft", "known_error": "In our tests of HSE06 on 19 crystals without moments, the electronic permittivity was typically 2% from the measured one, and at worst 35% too low."}, "notes": ["The structure's stability wasn't tested in HSE06.", "The remaining notes are on the crystal's structure and ground state.", "r²SCAN puts Cu's and Ag's filled d levels too high, so such a compound's gap is typically 0.6 to 1.1 eV too narrow, and can close."], "caution": "Some of these results are doubtful; see the notes after them.", "values": {"electronic_permittivity": null, "refractive_index": null, "principal_refractive_indices": null, "birefringence": null, "reflectance_below_the_gap": null, "electronic_polarisability_Å3_per_formula_unit": null, "electronic_permittivity_tensor": null, "born_charges_e": null}, "structure": {"cell": {"a": 12.886, "b": 3.572, "c": 9.587}, "sites": [["Na", "4c", 0.234, 0.25, 0.0421], ["Cu", "4c", 0.4885, 0.25, 0.5947], ["Ti", "4c", 0.0116, 0.25, 0.3258], ["S", "4c", 0.0948, 0.25, 0.5653], ["S", "4c", 0.3665, 0.25, 0.761], ["S", "4c", 0.401, 0.25, 0.3728]], "relaxed_in": "r²SCAN", "starting_structure": "a calculated one from the Materials Project"}, "ground_state": {"method": "r²SCAN", "program": "dft", "energy_above_hull_meV_per_atom": 0, "magnetic_order": "none"}, "notes_on_the_results": {"notes": ["The numbers that follow are only as calculated, and are too unsure to count as results. The response to a field didn't converge with the k-points of our usual mesh, and no finer one was run.", "Electronic permittivity ε∞, with the ions held: 4.59 along a, 8.97 along b and 9.08 along c, with a mean of 7.55. Well below the gap and above the vibrations, the mean gives a refractive index of 2.747, and the birefringence is 0.870.", "Born charges in e, as means over directions: Na +1.45 (principal values +1.17, +1.32 and +1.87), Cu +0.21 (principal values +0.06, +0.10 and +0.49), Ti +4.88 (principal values +1.65, +5.74 and +7.25), S1 −2.59 (principal values −3.69, −2.79 and −1.27), S2 −2.16 (principal values −3.72, −1.72 and −1.05), S3 −1.79 (principal values −3.46, −1.10 and −0.81).", "Where the gap without exact exchange is narrow or closed, as it is here, HSE06's electronic permittivity can be far off."]}, "run_times": {"this_property": ["HSE06 single point (24 atoms, 20 k-points): 50 s on 16 vCPUs (Intel Xeon).", "HSE06 DFPT permittivity and Born charges with their ground state (24 atoms, 20 k-points): 38 min on 32 vCPUs (Intel Xeon).", "Together these used 21 vCPU-hours."]}}